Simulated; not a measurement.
{"formula": "AgMg2InS4", "space_group": "I-42m", "property": "lattice thermal conductivity", "of": {"temperature_K": 300}, "method": {"name": "the phonons' Boltzmann equation with three-phonon, four-phonon and isotope scattering, and wave-like tunnelling between branches, on forces from r²SCAN", "program": "The DFT code, phono3py 4.13 and FourPhonon 1.3, with our own scripts for the force constants", "known_error": "In our test of r²SCAN near 300 K on 44 crystals that are bonded in three dimensions, it lay typically 13% above single crystals' measured values and 50% above polycrystals', and one in ten was off by a factor of 2."}, "notes": ["The crystal is taken as perfectly ordered, and any mixing of its elements on one kind of site, as in a solid solution, would usually lower the conductivity, and greatly if their masses differ widely.", "The conductivity is a mean over directions, for the perfect lattice as it is at 0 K, whether or not that survives to this temperature.", "The force constants were fitted to the forces in 140 randomly displaced supercells, with Born charges found by perturbation theory with r²SCAN.", "The strongest bonds set the cubic forces' share, which says little of a loosely held atom.", "The carriers' medians are weighted by the heat that each mode carries, and that of the free path needn't be the product of the other two. These medians follow whichever modes still carry the heat, so more scattering can raise them.", "Branches are counted from the lowest at each wavevector.", "The phonons' mesh has 1,210 wavevectors, and a listed mode's share of the heat is that of all its equivalent wavevectors together. The modes nearest Γ also stand for the longer waves that the mesh misses, so their shares, and those of the lowest frequencies, depend on the mesh. The four-phonon rates are sampled at random, so the lifetime and share of a mode that is scattered mostly that way can be far off.", "Tunnelling between branches is in the conductivity, and is left out of the shares of the heat and of the medians.", "The grains' walls are taken to scatter every phonon. The values by axis within one grain have the bulk crystal's tunnelling.", "Wavevectors q are in the reciprocal axes of the conventional cell.", "The remaining notes are on the crystal's structure and ground state.", "r²SCAN puts Cu's and Ag's filled d levels too high, so such a compound's gap is typically 0.6 to 1.1 eV too narrow, and can close."], "values": {"conductivity_W_per_m_K": 3.1, "conductivity_by_axis_W_per_m_K": {"a": 3.5, "b": 3.5, "c": 2.3}, "isotopically_pure_conductivity_W_per_m_K": 3.2, "conductivity_in_100_nm_grains_W_per_m_K": 2.0, "conductivity_by_axis_within_one_100_nm_grain_W_per_m_K": {"a": 2.4, "b": 2.4, "c": 1.3}, "frequency_below_which_heat_is_carried_in_100_nm_grains_cm-1": {"50%": 80, "90%": 151}, "percent_of_heat_by_the_lowest_three_branches_in_100_nm_grains": 40, "lattice_thermal_diffusivity_mm2_per_s": 2.0, "isochoric_heat_capacity_MJ_per_m3_K": 1.58, "heat_carriers": {"median_free_path_nm": 30, "median_speed_km_per_s": 2.3, "median_lifetime_ps": 16, "percent_of_heat_capacity_that_carries_half_the_heat": 0.96}, "frequency_below_which_heat_is_carried_cm-1": {"50%": 35, "90%": 131}, "percent_of_heat_by_frequency_cm-1": {"0 to 20": 23, "20 to 40": 32, "40 to 60": 4, "60 to 80": 7, "80 to 100": 7, "100 to 120": 12, "120 to 140": 7, "140 to 160": 2, "160 to 180": 1, "over 180": 5}, "percent_of_heat_by_branch": {"1": 26, "2": 23, "3": 10, "4": 3, "5": 2, "6": 4, "7 to 24": 32}, "modes_that_carry_the_most_heat": [{"branch": 2, "at": "q = (1/11, 0, 0)", "equivalent_wavevectors": 4, "frequency_cm-1": 14, "speed_km_per_s": 2.6, "lifetime_ps": 230, "percent_of_heat": 6.3}, {"branch": 1, "at": "q = (1/11, 0, 0)", "equivalent_wavevectors": 4, "frequency_cm-1": 12, "speed_km_per_s": 2.3, "lifetime_ps": 240, "percent_of_heat": 5.2}, {"branch": 3, "at": "q = (1/11, 0, 0)", "equivalent_wavevectors": 4, "frequency_cm-1": 23, "speed_km_per_s": 4.2, "lifetime_ps": 51, "percent_of_heat": 3.9}, {"branch": 1, "at": "q = (1/11, 0, 1/5)", "equivalent_wavevectors": 8, "frequency_cm-1": 13, "speed_km_per_s": 1.7, "lifetime_ps": 140, "percent_of_heat": 3.0}, {"branch": 1, "at": "q = (1/11, 1/11, 1/5)", "equivalent_wavevectors": 8, "frequency_cm-1": 18, "speed_km_per_s": 1.8, "lifetime_ps": 94, "percent_of_heat": 2.1}, {"branch": 2, "at": "q = (1/11, 0, 1/5)", "equivalent_wavevectors": 8, "frequency_cm-1": 23, "speed_km_per_s": 2.5, "lifetime_ps": 42, "percent_of_heat": 2.0}, {"branch": 2, "at": "q = (1/11, 1/11, 0)", "equivalent_wavevectors": 4, "frequency_cm-1": 22, "speed_km_per_s": 2.8, "lifetime_ps": 69, "percent_of_heat": 2.0}, {"branch": 3, "at": "q = (1/11, 0, 1/5)", "equivalent_wavevectors": 8, "frequency_cm-1": 36, "speed_km_per_s": 3.8, "lifetime_ps": 17, "percent_of_heat": 1.9}], "heat_capacity_weighted_anharmonic_linewidth_percent_of_frequency": 2.1, "cubic_forces_at_classical_thermal_displacements_percent_of_harmonic": 22, "four_phonon_percent_of_heat_carrying_phonons_scattering": 24, "tunnelling_percent_of_conductivity": 5}, "structure": {"cell": {"a": 5.797, "c": 11.238}, "sites": [["Ag", "2a", 0, 0, 0], ["Mg", "4d", 0, 0.5, 0.25], ["In", "2b", 0, 0, 0.5], ["S", "8i", 0.2429, 0.2429, 0.3698]], "relaxed_in": "r²SCAN", "starting_structure": "a calculated one from the Alexandria database"}, "ground_state": {"method": "r²SCAN", "program": "dft", "energy_above_hull_meV_per_atom": 15, "magnetic_order": "none"}, "notes_on_the_results": {"notes": ["The conductivity would be 34% higher without four-phonon scattering, and unchanged in the relaxation-time approximation.", "Our own correction for the longest sound waves, which phono3py's mesh samples poorly, gives 13% of the conductivity.", "Tunnelling isn't calculated again for the mean values without four-phonon scattering, with one isotope of each element and in grains, but is held at 0.15 W/(m K).", "By the fitted force constants, the lowest optical mode at Γ is 58 cm⁻¹, moving the atoms mostly along c, with 61% of its kinetic energy on Ag and 30% on In; and the lowest mode of the waves that double the cell, at q = (1/2, 1/2, 0), is 39 cm⁻¹, moving the atoms mostly perpendicular to c, with 67% of its kinetic energy on Ag, 18% on In and 14% on S. Under 40 cm⁻¹ the fit can be off by tens of cm⁻¹, and can hide a weak instability.", "A separate calculation of its harmonic spectrum, by frozen waves, found no imaginary mode at its own wavevectors."]}, "run_times": {"this_property": ["Drawing of randomly displaced supercells: 1 s on 4 vCPUs (AMD EPYC).", "r²SCAN single point, 80 runs: from 7 s (32 atoms, 12 k-points) to 18 s (24 atoms, 32 k-points) on 16 vCPUs, summing to 15 min.", "r²SCAN single point, 64 runs: from 10 s (24 atoms, 12 k-points) to 26 s (32 atoms, 9 k-points) on 4 vCPUs (AMD EPYC), summing to 20 min.", "r²SCAN DFPT permittivity and Born charges with their ground state (8 atoms, 75 k-points, further k-points of its own for the field's response): 34 s on 4 vCPUs (AMD EPYC).", "phono3py and FourPhonon, phonon Boltzmann transport with three-phonon scattering and randomly sampled four-phonon processes, after a fit of force constants to given forces (8 atoms, 1,210 three-phonon q-points): 2.4 min on 16 vCPUs (Intel Xeon).", "Together these used 5.9 vCPU-hours."]}}